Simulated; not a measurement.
{"formula": "Ti2NiPd6", "space_group": "Fmmm", "property": "optical response and colour of a metal", "method": {"name": "r²SCAN", "program": "dft", "known_error": "In our tests on 21 metals, its reflectance near 633 nm missed the measured one by 4 percentage points in the median, but by 19 to 28 in copper, TiN and AuAl₂, and in an earlier test by 38 in VN."}, "notes": ["The spectrum is that of independent particles, without local fields or spin–orbit coupling. The free electrons' damping isn't calculated, but taken as 0.1 eV. The transitions between bands are smeared by 0.1 eV, and their lifetimes, which would smooth peaks and dips, are left out.", "A reflectance is a flat surface's at normal incidence, and the colour is that of its mirror reflection in daylight. They and ε are means over polarisations. The film is free-standing and has that mean ε, and the sunlight is AM1.5G. The sphere is far smaller than the wavelength, and a value for a range is a mean over photon energy. The dip is the lowest clear local minimum from 390 to 750 nm, and its place is only rough.", "The lowest plasmon is taken as the first energy at which ε₁ rises through zero with an ε₂ under 2, or under 5 if that zero is sharp. The strongest peak of energy loss can lie far higher. Over 8 eV ε₁ often grazes zero, so the plasmon can be many eV wide, and another zero could have counted. Its energy hasn't been tested against measurement."], "structure": {"cell": {"a": 3.939, "b": 11.153, "c": 11.901}, "sites": [["Ti", "8i", 0, 0, 0.3535], ["Ni", "4a", 0, 0, 0], ["Pd", "8h", 0, 0.3363, 0], ["Pd", "16m", 0, 0.1526, 0.1693]], "relaxed_in": "r²SCAN", "starting_structure": "a calculated one from the Alexandria database"}, "values": {"unscreened_plasma_energy_of_free_electrons_eV": 3.58, "least_unscreened_plasma_energy_over_polarisations_eV": 3.15, "polarisation_of_plasmon_and_onset": "along a", "lowest_plasmon_eV": 9.3, "interband_onset_eV": null, "reflectance_percent": {"450 nm": 62, "550 nm": 57, "633 nm": 58, "650 nm": 58}, "permittivity_at_633_nm": {"ε1": 2.8, "ε2": 29}, "dip_in_reflectance": {"wavelength_nm": 560, "reflectance_percent": 57}, "interband_ε2": {"0.5 eV": 54, "0.75 eV": 39, "1 eV": 42, "1.25 eV": 44, "1.5 eV": 40, "2 eV": 29, "3 eV": 22, "5 eV": 7.4}, "colour_CIELAB": {"L*": 81, "a*": 1, "b*": -4, "C*": 4}, "sunlight_absorbed_by_an_opaque_piece_percent": 39, "daylight_through_a_10_nm_film_percent": 15, "width_of_hyperbolic_range_eV": 0.0, "absorption_of_a_small_sphere_in_water_um2_per_um3": {"400 to 700 nm": 9.4, "700 to 1350 nm": 3.4}, "mean_interband_ε2_from_800_to_2500_nm": 43}, "ground_state": {"method": "r²SCAN", "program": "dft", "energy_above_hull_meV_per_atom": 51, "magnetic_order": "none"}, "notes_on_the_results": {"notes": ["The free electrons' plasma energy is 3.58 eV (4.0 along a, 3.2 along b and 3.5 along c). The plasmon is given for light polarised along a, where the crystal conducts best. That polarisation's ε₁ first rises through zero at 0.68 eV, but with an ε₂ of 36 that is too damped to count as a plasmon. The lowest zero that is sharp, or has little loss, is the plasmon at 9.30 eV.", "For light polarised along a, the ε₂ of the transitions between bands is already over 1 at 0.3 eV, the lowest energy that is looked at, so no onset is given. A clear window, in which it stays under 1 just above the plasmon, is looked for only where the plasmon lies under 5 eV.", "At 633 nm, by axis, ε is 2.8 + 31i along a, 7.9 + 28i along b and −2.4 + 27i along c. Depending on the polarisation, it reflects 59% along a, 56% along b and 60% along c, a contrast of 4 points.", "The absorption of a small sphere of it in water has no strong, clear peak between 0.5 and 5 eV, but rises to 69 μm² per μm³ by 5 eV. The sphere's plasmon needs ε₁ near −3.5 and a small ε₂.", "From 1.51 eV to 2.11 eV, ε₁ is negative for one polarisation and positive for another, and that is the widest of several such stretches. But to count as hyperbolic it has to be larger in size than ε₂ in both, and no such range is 0.05 eV wide. Within that stretch it comes nearest at 1.77 eV, where ε is 2.5 + 31i along a, 5.5 + 28i along b and −6.4 + 33i along c."]}, "run_times": {"this_property": ["r²SCAN single point with independent-particle optics (9 atoms, 648 k-points, 162 bands, k·p interpolation between the k-points): 3.3 min on 4 vCPUs (AMD EPYC)."]}}